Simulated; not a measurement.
{"formula": "ScMgRhAu", "space_group": "F-43m", "property": "optical response and colour of a metal", "method": {"name": "r²SCAN", "program": "dft", "known_error": "In our tests on 21 metals, its reflectance near 633 nm missed the measured one by 4 percentage points in the median, but by 19 to 28 in copper, TiN and AuAl₂, and in an earlier test by 38 in VN."}, "notes": ["The spectrum is that of independent particles, without local fields or spin–orbit coupling. The free electrons' damping isn't calculated, but taken as 0.1 eV. The transitions between bands are smeared by 0.1 eV, and their lifetimes, which would smooth peaks and dips, are left out.", "A reflectance is a flat surface's at normal incidence, and the colour is that of its mirror reflection in daylight. They and ε are means over polarisations. The film is free-standing and has that mean ε, and the sunlight is AM1.5G. The sphere is far smaller than the wavelength, and a value for a range is a mean over photon energy. The dip is the lowest clear local minimum from 390 to 750 nm, and its place is only rough.", "r²SCAN puts the filled d bands of Au too high, so any transitions from them begin too low, in a true metal by some tenths of an eV.", "The lowest plasmon is taken as the first energy at which ε₁ rises through zero with an ε₂ under 2, or under 5 if that zero is sharp. The strongest peak of energy loss can lie far higher."], "values": {"unscreened_plasma_energy_of_free_electrons_eV": 6.75, "lowest_plasmon_eV": 7.0, "interband_onset_eV": null, "reflectance_percent": {"450 nm": 41, "550 nm": 41, "633 nm": 58, "650 nm": 62}, "permittivity_at_633_nm": {"ε1": -5.1, "ε2": 6.3}, "dip_in_reflectance": {"wavelength_nm": 490, "reflectance_percent": 40}, "interband_ε2": {"0.5 eV": 75, "0.75 eV": 25, "1 eV": 9.1, "1.25 eV": 6.4, "1.5 eV": 7.4, "2 eV": 5.9, "3 eV": 11, "5 eV": 6.6}, "plasmonic_quality_−ε1/ε2_at_633_nm": 0.81, "colour_CIELAB": {"L*": 72, "a*": 10, "b*": 4, "C*": 10}, "sunlight_absorbed_by_an_opaque_piece_percent": 32, "daylight_through_a_10_nm_film_percent": 47, "absorption_of_a_small_sphere_in_water_um2_per_um3": {"400 to 700 nm": 27, "700 to 1350 nm": 4.2}, "mean_interband_ε2_from_800_to_2500_nm": 20}, "structure": {"cell": {"a": 6.474}, "sites": [["Sc", "4a", 0, 0, 0], ["Mg", "4b", 0.5, 0.5, 0.5], ["Rh", "4c", 0.25, 0.25, 0.25], ["Au", "4d", 0.75, 0.75, 0.75]], "relaxed_in": "r²SCAN", "starting_structure": "a calculated one from the Alexandria database"}, "ground_state": {"method": "r²SCAN", "program": "dft", "energy_above_hull_meV_per_atom": 92, "magnetic_order": "none"}, "notes_on_the_results": {"notes": ["The mean ε₁ first rises through zero at 2.40 eV, but with an ε₂ of 8.8 that is too damped to count as a plasmon. The lowest zero that is sharp, or has little loss, is the plasmon at 7.00 eV.", "Up to 8 eV, the mean ε₂ of the transitions between bands has a local peak of 11 at 3.4 eV. It is already over 1 at 0.3 eV, the lowest energy that is looked at, so no onset is given. A clear window, in which it stays under 1 just above the plasmon, is looked for only where the plasmon lies under 5 eV.", "Between 0.5 and 5 eV, a small sphere of it in water absorbs with its most prominent peak at 2.04 eV, where its cross-section for each volume is 33 μm² per μm³ and ε is −3.6 + 6.6i. By 5 eV that cross-section has risen further, to 79. The sphere's plasmon needs ε₁ near −3.5 and a small ε₂."]}, "run_times": {"this_property": ["r²SCAN single point with independent-particle optics (4 atoms, 1,024 k-points, 61 bands, k·p interpolation between the k-points): 30 s on 4 vCPUs (Intel Xeon)."]}}